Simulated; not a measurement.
{"formula": "FeInO3", "space_group": "Pnma", "property": "effective masses", "method": {"name": "r²SCAN+U without spin–orbit coupling or phonons, as the bare bands' conductivity masses, averaged over each edge's carriers at 300 K", "program": "The DFT code and BoltzTraP2 26.3.1", "known_error": "We have no test on magnets, whose masses depend strongly on the functional and the U."}, "notes": ["A carrier's mass is the harmonic mean over directions.", "The distance to the next band is the least at one k-point, among the states within 0.1 eV of the edge.", "Spin–orbit coupling on its heavy atoms can change the masses markedly.", "The moments are held in their order, which a real crystal may have lost at 300 K. Another order, even of nearly the same energy, can halve or double a heavy mass.", "These masses can depend strongly on the U, and with the same U two codes differed by a quarter in one of our tests. Real carriers in such a crystal may hop as small polarons, which are left out.", "Coordinates of k are in the reciprocal axes of the conventional cell.", "The remaining notes are on the crystal's structure and ground state.", "In our tests on oxides, the gap in r²SCAN with a U missed measured ones by 0.5 eV on average, and was about as often too wide as too narrow.", "r²SCAN+U can choose the wrong magnetic order, or give one to a crystal that really has none."], "structure": {"cell": {"a": 5.408, "b": 7.745, "c": 5.181}, "sites": [["Fe", "4a", 0, 0, 0], ["In", "4c", 0.0618, 0.25, 0.4769], ["O", "4c", 0.4368, 0.25, 0.6313], ["O", "8d", 0.1954, 0.5704, 0.6922]], "relaxed_in": "r²SCAN+U (U = 2.5 eV on Fe)", "starting_structure": "a calculated one from the Alexandria database"}, "values": {"electron_mass_mₑ": 0.32, "electron_masses_by_direction_mₑ": {"along c": 0.3, "along b": 0.32, "along a": 0.33}, "electron_density_of_states_mass_mₑ": 0.31, "effective_density_of_conduction_states_at_300_K_per_cm3": 4.3e+18, "conduction_bottom_at": "Γ", "distance_to_the_next_conduction_band_of_its_spin_eV": 0.39, "hole_mass_mₑ": 1.3, "hole_masses_by_direction_mₑ": {"along a": 0.7, "along c": 1.1, "along b": 30}, "hole_density_of_states_mass_mₑ": 2.3, "effective_density_of_valence_states_at_300_K_per_cm3": 8.7e+19, "valence_top_at": "zone-boundary point k = (0, 0.5, 0.5)", "distance_to_the_next_valence_band_of_its_spin_eV": 0.0}, "ground_state": {"method": "r²SCAN+U", "program": "dft", "energy_above_hull_meV_per_atom": 59, "magnetic_order": "antiferromagnetic"}, "notes_on_the_results": {"notes": ["The remaining notes are on the crystal's structure and ground state.", "Another structure of this formula, a measured one (COD 2009424) in space group P6_3/mmc, lies 47 meV per atom below the crystal."]}, "run_times": {"this_property": ["r²SCAN+U single point with band energies, 6 runs (20 atoms, 200 k-points, spin-polarised): from 16 s (bands at 46 k-points) to 49 s (bands at 320 k-points) on 16 vCPUs, summing to 3.0 min.", "BoltzTraP2, band interpolation and Boltzmann transport (20 atoms, 10 bands, 634 irreducible k-points): 35 s on 4 vCPUs (AMD EPYC).", "Together these used 51 vCPU-minutes."]}}